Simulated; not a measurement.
{"formula": "Ba2InTe4", "space_group": "P-1", "property": "electric field gradients and quadrupole couplings", "method": {"name": "r²SCAN+rVV10", "program": "dft", "known_error": "In our tests on 74 crystals, 83 quadrupole couplings of various elements lay typically 10% from the measured ones, and within 25% four times in five, though small ones can be far off."}, "notes": ["The gradients are for atoms at rest. Vzz is the tensor's principal value of largest size. A coupling is the size of eQVzz/h, for the isotope's tabulated quadrupole moment Q (Stone, IAEA, INDC(NDS)-0833, 2021). A site's number counts its element's sites in the structure's order.", "Spin–orbit coupling is left out, which can move the gradients at and beside In and Te. In our tests it moved some heavy elements' by next to nothing, and Bi's in Bi₂Se₃ by over half.", "The remaining notes are on the crystal's structure and ground state.", "Without spin–orbit coupling, a narrow gap in r²SCAN+rVV10 of a compound of Sb, Te, Hg or Tl can be too wide as well as too narrow."], "caution": "Some of these results are doubtful; see the notes after them.", "values": {"sites": {"Ba1": {"Vzz_1e21_V_per_m2": 4.26, "asymmetry": 0.08, "isotope": "137Ba", "quadrupole_coupling_size_MHz": 24.3, "highest_NQR_line_MHz": 12.2}, "Ba2": {"Vzz_1e21_V_per_m2": 6.84, "asymmetry": 0.77, "isotope": "137Ba", "quadrupole_coupling_size_MHz": 39.1, "highest_NQR_line_MHz": 21.4}, "Ba3": {"Vzz_1e21_V_per_m2": -4.42, "asymmetry": 0.74, "isotope": "137Ba", "quadrupole_coupling_size_MHz": 25.2, "highest_NQR_line_MHz": 13.7}, "Ba4": {"Vzz_1e21_V_per_m2": 3.56, "asymmetry": 0.28, "isotope": "137Ba", "quadrupole_coupling_size_MHz": 20.3, "highest_NQR_line_MHz": 10.3}, "In1": {"Vzz_1e21_V_per_m2": 6.2, "asymmetry": 0.87, "Vzz_axis": "at 81° to its shortest bond (to Te)", "isotope": "115In", "quadrupole_coupling_size_MHz": 116, "highest_NQR_line_MHz": 18.1}, "In2": {"Vzz_1e21_V_per_m2": -8.47, "asymmetry": 0.57, "Vzz_axis": "at 14° to its shortest bond (to Te)", "isotope": "115In", "quadrupole_coupling_size_MHz": 158, "highest_NQR_line_MHz": 25.6}, "Te1": {"Vzz_1e21_V_per_m2": 81.2, "asymmetry": 0.01}, "Te2": {"Vzz_1e21_V_per_m2": 39.2, "asymmetry": 0.12}, "Te3": {"Vzz_1e21_V_per_m2": 35.6, "asymmetry": 0.13}, "Te4": {"Vzz_1e21_V_per_m2": 36.6, "asymmetry": 0.06}, "Te5": {"Vzz_1e21_V_per_m2": -33.6, "asymmetry": 0.55}, "Te6": {"Vzz_1e21_V_per_m2": 29.9, "asymmetry": 0.11}, "Te7": {"Vzz_1e21_V_per_m2": -24.8, "asymmetry": 0.89}, "Te8": {"Vzz_1e21_V_per_m2": 81.3, "asymmetry": 0.02}}}, "structure": {"cell": {"a": 6.916, "b": 11.169, "c": 14.346, "alpha": 104.55, "beta": 90.18, "gamma": 91.07}, "sites": [["Ba", "2i", 0.2407, 0.0781, 0.3753], ["Ba", "2i", 0.2533, 0.4411, 0.1119], ["Ba", "2i", 0.2575, 0.6207, 0.4773], ["Ba", "2i", 0.2556, 0.8919, 0.8496], ["In", "2i", 0.146, 0.8026, 0.1056], ["In", "2i", 0.3405, 0.2037, 0.6975], ["Te", "2i", 0.0487, 0.3558, 0.3117], ["Te", "2i", 0.2388, 0.3339, 0.5676], ["Te", "2i", 0.2443, 0.0446, 0.1133], ["Te", "2i", 0.246, 0.6227, 0.9432], ["Te", "2i", 0.2592, 0.2187, 0.8898], ["Te", "2i", 0.2609, 0.9536, 0.6042], ["Te", "2i", 0.2526, 0.7476, 0.2803], ["Te", "2i", 0.4514, 0.3561, 0.3088]], "relaxed_in": "r²SCAN+rVV10", "starting_structure": "a guess, made by putting other elements into another crystal's structure, and relaxing or resizing it with learned potentials"}, "ground_state": {"method": "r²SCAN+rVV10", "program": "dft", "energy_above_hull_meV_per_atom": 17, "magnetic_order": "none"}, "notes_on_the_results": {"notes": ["By Löwdin's projections, In1's p orbital along the axis of Vzz holds 0.58 electrons, and the two across it 0.62 each on average; In2's p orbital along the axis of Vzz holds 0.63 electrons, and the two across it 0.57 each on average. These counts move charge from anions to cations, so they compare only between sites with like neighbours, and to about 0.03 electron. In our tests an imbalance of under 0.2 electron followed the gradient poorly.", "Where the asymmetry is near 1, Vzz's sign and axis say little."]}, "run_times": {"this_property": ["r²SCAN+rVV10 single point with electric field gradients (28 atoms, 48 k-points): 39 s on 16 vCPUs (AMD EPYC).", "r²SCAN+rVV10 single point (28 atoms, 48 k-points): 83 s on 16 vCPUs (AMD EPYC).", "Together these used 33 vCPU-minutes."]}}